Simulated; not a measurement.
{"formula": "BaSb2S4", "space_group": "Cmcm", "property": "band gap", "method": {"name": "HSE06, without phonons or spin–orbit coupling, but for the values that name the coupling", "program": "dft", "known_error": "In our tests on 27 semiconductors to which it gave under 1 eV, HSE06 missed the measured gap by 0.2 eV on average."}, "notes": ["The change that spin–orbit coupling makes to the gap is from HSE06 made self-consistent with it.", "In our tests on 16 gaps under 4 eV, HSE06 with the coupling was 0.2 eV narrower than measured on average, and it can be 1 eV narrower in an ionic crystal.", "Coordinates of k are in the reciprocal axes of the conventional cell."], "values": {"band_gap_eV": 0.64, "gap_type": "direct", "valence_top_at": "zone-boundary point k = (0, 1, 0)", "conduction_bottom_at": "zone-boundary point k = (0, 1, 0)", "least_direct_gap_eV": 0.64, "band_gap_with_spin_orbit_eV": 0.52, "least_direct_gap_with_spin_orbit_eV": 0.52}, "structure": {"cell": {"a": 4.035, "b": 13.116, "c": 13.584}, "sites": [["Ba", "4c", 0, 0.109, 0.25], ["Sb", "8f", 0, 0.3658, 0.0682], ["S", "4a", 0, 0, 0], ["S", "4c", 0, 0.4329, 0.25], ["S", "8f", 0, 0.2658, 0.612]], "relaxed_in": "r²SCAN+rVV10", "starting_structure": "a calculated one from the Alexandria database"}, "ground_state": {"method": "r²SCAN+rVV10", "program": "dft", "energy_above_hull_meV_per_atom": 102, "band_gap_eV": 0.39, "band_gap_with_spin_orbit_eV": 0.29, "magnetic_order": "none"}, "notes_on_the_results": {"notes": ["The coupling changes the ground state's gap by at most a third, and on average narrows its direct gaps by under a third of the least one, so the bands are taken not to be inverted by it.", "The remaining notes are on the crystal's structure and ground state.", "The crystal lies 102 meV per atom above another structure of this formula, a measured one (COD 1536099) in space group P2_1/c."]}, "run_times": {"this_property": ["HSE06 single point with band energies, 3 runs (14 atoms): from 14 s (12 k-points, bands at 4 k-points) to 39 s (40 k-points, bands at 4 k-points) on 16 vCPUs, summing to 68 s.", "HSE06+SOC single point (14 atoms, 48 k-points): 4.4 min on 16 vCPUs (Intel Xeon).", "HSE06+SOC single point with band energies (14 atoms, 48 k-points, bands at 4 k-points): 2.9 min on 32 vCPUs (Intel Xeon).", "Together these used 3.0 vCPU-hours."]}}